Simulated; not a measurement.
{"what": "Modifying a surface, as before an etch: added HCl, on Ge(100)-(2×1), with one H on each dimer atom", "coverage": "1 HCl molecule in the cell, which is 0.8 per nm², or 1/8 for each (1×1) cell of the unreconstructed face", "series": "The coverage changes, through 1, 2, 3, 4 and 6 in the cell.", "method": "Plane-wave PAW DFT in our DFT code, with a smooth cutoff centred on 570 eV, a Γ-centred 3×3 mesh, a dipole correction, and Gaussian smearing of 0.02 eV, extrapolated to zero. Slabs and gases were relaxed in r²SCAN+rVV10. RPBE, rev-vdW-DF2 and HSE06 are single points on the r²SCAN+rVV10 structures and lattice, and of those only rev-vdW-DF2 has dispersion. The cell keeps the untreated lattice, so a modified layer can be strained. Energies have no zero-point, thermal or spin–orbit terms, and none is a barrier. Each slab's energy had a search for lower electronic states, spin-polarised ones included (a lighter one in HSE06). Each gas is the lowest of a few shapes, in each functional's own lowest spin, which needn't be the measured ground state.", "starting_surface": "Ge₅₆H₂₄, over 128.0 Å². The slab was cut from the bulk crystal, with 7 atomic layers and an H-capped back. The lowest 2 layers and their H are held.", "search": "Basin hopping with short anneals, on the learned potentials PET-MAD-XS and PET-MAD-S (1.6), which have no spin, tried 4,668 structures, with the added atoms on the surface, in its bonds and beneath it. The lowest structures on like materials and with other added elements were also tried here, first on a learned potential. The surface's own atoms could move, but none was added or lost. A structure didn't count if a molecule had come off (but for a hydride that hydrogen bonds hold), if two like added atoms had bonded, if one lay among the held atoms, or if it stood over 6 Å above the starting top. DFT calculated 11 of them and relaxed 3, with PET-MAD-S choosing the optimiser's steps. The lowest in this cell needn't be the real surface's form, nor one that it can reach.", "known_errors": "This kind's check against measurements passed for structures, and missed for energies and levels. In r²SCAN+rVV10, 25 bond lengths of adatoms on metals, Si and Ge were off by a mean 1.3% (0.03 Å), and the commonest site was right in all 30 layers, though for I on Ni(100) the lowest structure was a rebuilt one, and not the measured overlayer. It overbound H, O, Cl and I on metals by a mean 12% of the bond to the free atom (0.41 eV in 14 cases, against a mark of 8%), and by 28% in the four with a halogen. On those 14, rev-vdW-DF2 erred by 12% and RPBE by 5%. They take the lowest calculated coverage, which can be below the measured one. In r²SCAN+rVV10, eight changes of a work function, ionisation energy or electron affinity were off by a mean 38% (0.51 eV, against a mark of 25%), and 11 of 12 measured signs were right. The largest error was 87% (2.6 eV), for O on diamond, where the search found a rebuilt layer that the real surface needn't have. No binding energy was checked on a semiconductor. Against nine measured enthalpies of reactions among main-group gases, the bare electronic energies were off by a mean 2% (0.16 eV) in r²SCAN+rVV10, 8% in RPBE, 5% in rev-vdW-DF2 and 2% in HSE06. Against four of tungsten's fluorides, which also lack spin–orbit coupling, r²SCAN+rVV10 overbound by a mean 7% (0.9 eV). Removal energies haven't been checked against measurements, and aren't etch rates. They can jump by several eV between coverages, with how well the hole heals. Of about 1,600 whose remaining atoms another calculation also reached, a fifth were over 10% lower with the rest in its lowest known form. RPBE's removal energies can be far below the others'. In one test each on Si, TiN and HfO₂, relaxing the slabs in RPBE at its own volume raised them by 1, 5 and 19% (up to 0.65 eV), which closed under a fifth of that difference. A second search, twice as hard and from another seed, ended over 0.05 eV a cell above or below the first in 3 of 78 plain overlayers, and in 33 of 76 rebuilt layers. Those 33 differed by a median 3% of the mean reaction energy (0.04 eV), and four by over 10%. On the same structures and one k-point, VASP differed from our DFT code by a mean 0.7% in both 173 reaction energies (0.01 eV) and 100 removal energies (0.03 eV). Lower structures can still have been missed. A rebuilt layer's shift of levels depends on the structure that its search ended in, which all the methods share. In 76 such layers a second search moved it by a mean 22% (0.24 eV) in r²SCAN+rVV10, and by up to 2 eV, with a change of sign. It moved 78 plain overlayers' shifts by a mean 4%, and seven of those by 0.05 to 0.5 eV.", "lowest_structure_in_r²SCAN+rVV10": "Back bonds broken in the cell: 1. Added atoms that lie beneath a neighbour: 0. Still whole: 0 of the 1 HCl.", "reaction_energies_eV (negative is downhill)": [{"reaction": "HCl(g) → HCl(surface, split or whole)", "mean_from_the_starting_surface": {"r²SCAN+rVV10": -0.69, "RPBE": -0.22, "rev-vdW-DF2": -0.6, "HSE06": -0.42}, "methods_on_its_sign": "they agree"}], "taking_off_an_atom": {"about": "The energy to take one atom of the surface into the gas, alone or with ligands from within 5 Å. PET-MAD-S ranked up to 12 unlike atoms that have enough within that reach, mostly with only their own and the nearest others, and DFT relaxed what the easiest of those left behind. That had no further search, so each value is an upper bound on its reaction's energy in this cell. A lone atom was taken from a modified site. Bonds and moves are net changes, since a like atom can drop into the hole. Only these products were tried.", "from_this_surface": [{"leaves_as": "GeH₂(g)", "its_unpaired_electrons_in_r²SCAN+rVV10": 0, "energy_eV": {"r²SCAN+rVV10": 3.99, "RPBE": 2.63, "rev-vdW-DF2": 3.25, "HSE06": 3.7}, "methods_on_the_sign": "they agree", "bonds_cut": {"Ge–Ge": 2}, "its_ligands": "It had 2 of its 2 ligands already.", "atoms_tried": 12, "largest_move_of_the_rest_Å": 0.44}], "from_the_starting_surface": [{"leaves_as": "GeH(g)", "its_unpaired_electrons_in_r²SCAN+rVV10": 1, "energy_eV": {"r²SCAN+rVV10": 5.78, "RPBE": 4.53, "rev-vdW-DF2": 5.07, "HSE06": 5.62}, "methods_on_the_sign": "they agree", "bonds_cut": {"Ge–Ge": 3}, "its_ligands": "It had 1 of its 1 ligand already.", "atoms_tried": 3, "largest_move_of_the_rest_Å": 1.47, "with_the_rest_in_its_lowest_known_form": {"about": "Another calculation reached a lower structure of the remaining atoms, by taking GeI off the surface with H replaced by I (1 in the cell). Getting there from this one may take several hops, which weren't calculated.", "energy_eV": {"r²SCAN+rVV10": 5.58, "RPBE": 4.3, "rev-vdW-DF2": 4.84, "HSE06": 5.41}}}]}, "the_modified_layer": {"about": "All in r²SCAN+rVV10, as means over each group. For the surface's own atoms, two numbers are the values before and after the modification. Bonds are judged by distance. A back bond joins two of the starting surface's atoms, other than H and terminal groups, and counts as broken once it's 25% longer or another atom has gone into it. ICOHP (more negative for a stronger covalent bond, and not a bond energy) and the bond order ICOBI come from our DFT code's own, still provisional projection, and compare only between bonds of the same elements. Bader's charges are left out where their basins are in doubt. Löwdin's depend on the projection, and show only trends.", "added_atoms": [{"atoms": "1 Cl, bonded to 1 Ge", "height_over_those_Å": 2.05, "Bader_charge_e": -0.57, "Löwdin_charge_e": -0.27, "Cl–Ge": {"length_Å": 2.191, "ICOHP_eV": -6.03, "ICOBI": 0.85}}, {"atoms": "1 H, bonded to 1 Ge", "height_over_those_Å": 0.59, "Bader_charge_e": -0.32, "Löwdin_charge_e": -0.03, "H–Ge": {"length_Å": 1.537, "ICOHP_eV": -5.95, "ICOBI": 0.94}}], "lowest_and_highest_added_atom_over_the_starting_top_Å": [-0.74, 0.52], "mean_distance_to_the_nearest_like_added_atom_Å": {"H": 11.31, "Cl": 11.31}, "the_surface's_atoms": [{"atoms": "1 Ge, bonded to 1 Cl of the added atoms", "rise_Å": -0.08, "Bader_charge_e": [0.31, 0.46], "change_of_Löwdin_charge_e": 0.21, "back_bonds_an_atom": {"before": 3.0, "kept": 3.0}, "kept_back_bonds": {"to": "Ge", "length_Å": [2.463, 2.471], "ICOHP_eV": [-5.08, -5.02], "ICOBI": [0.9, 0.858]}}, {"atoms": "1 Ge, bonded to 1 H of the added atoms", "rise_Å": 0.11, "Bader_charge_e": [0.31, 0.63], "change_of_Löwdin_charge_e": 0.07, "back_bonds_an_atom": {"before": 3.0, "kept": 2.0, "broken": 1.0}, "kept_back_bonds": {"to": "Ge", "length_Å": [2.447, 2.434], "ICOHP_eV": [-5.22, -5.28], "ICOBI": [0.906, 0.919]}}], "broken_back_bonds_in_the_cell": 1}, "levels_eV": {"about": "The edges are the highest filled and lowest empty levels on the mesh, from the vacuum over the top face. The whole slab's are often states of its untreated back, so the upper half's take only levels with a third or more of their weight above about the starting slab's middle, and can jump by 1 eV or more as a level crosses that share. They are a thin slab's, which may be surface states, and aren't the bulk's ionisation energy or electron affinity.", "edges": {"r²SCAN+rVV10": {"before": {"whole_slab": [-4.92, -3.54], "upper_half": [-4.92, -3.54]}, "after": {"whole_slab": [-5.24, -3.69], "upper_half": [-5.24, -3.69]}}, "HSE06": {"before": {"whole_slab": [-5.09, -3.35], "upper_half": [-5.09, -3.35]}, "after": {"whole_slab": [-5.42, -3.51], "upper_half": [-5.42, -3.51]}}}, "rise_of_the_vacuum_level_over_the_held_atoms'_potential": {"r²SCAN+rVV10": 0.3, "RPBE": 0.29, "rev-vdW-DF2": 0.29, "HSE06": 0.32}}, "other_structures": {"others_that_r²SCAN+rVV10_relaxed_to_within_0.01_to_0.2_eV_a_cell": 1}, "structure": {"about": "Relaxed in r²SCAN+rVV10, in Cartesian Å, and without its 56 deepest atoms.", "cell": [[11.313, 0.0, 0.0], [0.0, 11.313, 0.0], [0.0, 0.0, 30.0]], "added": ["Cl 5.66 5.67 13.23", "H 6.75 10.22 11.97"], "others": ["H 8.30 3.02 12.72", "H 2.67 8.64 12.70", "H 0.16 11.15 12.70", "H 11.16 5.82 12.69", "H 8.64 8.33 12.69", "H 3.45 2.22 12.55", "H 5.05 0.61 12.54", "H 1.74 3.92 11.97", "Ge 2.74 2.92 11.38", "Ge 5.75 11.22 11.37", "Ge 2.30 9.02 11.26", "Ge 0.54 10.78 11.25", "Ge 7.97 3.34 11.25", "Ge 9.02 7.96 11.25", "Ge 10.78 6.19 11.25", "Ge 6.20 5.12 11.18", "Ge 1.46 1.37 10.00", "Ge 4.19 9.94 10.00", "Ge 7.03 1.46 10.00", "Ge 1.34 7.16 9.99", "Ge 9.82 4.32 9.99", "Ge 9.99 9.82 9.99", "Ge 4.27 4.19 9.98", "Ge 7.16 7.02 9.97"]}, "run_times": ["r²SCAN+rVV10 relaxation of the starting surface in our DFT code, with other functionals' single points (80 atoms): 1,788 s on 16 vCPUs (Intel Xeon).", "r²SCAN+rVV10 relaxations of a gas in our DFT code, with other functionals' single points, 3 runs (2 to 3 atoms): 291 to 582 s each on 8 vCPUs (AMD EPYC).", "relaxations with the treatment undone, on the learned potential PET-MAD-S (1.6): 20 s on 16 vCPUs (AMD EPYC 9755).", "r²SCAN+rVV10 relaxations of the surfaces that products leave behind, in our DFT code, with other functionals' single points, 2 runs (78 to 79 atoms): 1,103 to 8,204 s each on 16 vCPUs (AMD EPYC, Intel Xeon).", "HSE06 single points in our DFT code, from r²SCAN+rVV10's states, 2 runs (80 to 82 atoms): 99 to 100 s each on one H100.", "a look for atoms to remove, on the learned potential PET-MAD-S (1.6), 2 runs: 40 to 48 s each on 16 vCPUs (Intel Xeon).", "basin hopping on the learned potentials PET-MAD-XS and PET-MAD-S (1.6), 2 runs (82 atoms): 790 to 794 s each on 16 vCPUs (AMD EPYC).", "r²SCAN+rVV10 relaxations of a coverage's candidates in our DFT code, with other functionals' single points (82 atoms): 2,408 s on 16 vCPUs (Intel Xeon).", "relaxations with a learned potential, and not DFT, 2 runs (82 atoms): 1 s each on one shared H100."]}